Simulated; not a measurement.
{"formula": "MgCdGe2P4", "space_group": "I-4", "property": "quasiparticle band gap", "method": {"name": "G₀W₀ from r²SCAN, without phonons or spin–orbit coupling, but for the values that name the coupling", "program": "dft", "known_error": "In our tests on 44 semiconductors without heavy atoms, none an oxide, G₀W₀ from r²SCAN missed the measured band gap by 0.15 eV on average, and was more often too wide."}, "notes": ["For the gap with spin–orbit coupling, each band edge is moved as the coupling moves it in r²SCAN.", "The DFT code gives the quasiparticle levels, and our own scripts extrapolate them in plane waves and k-points and interpolate them onto a denser mesh of k-points.", "Coordinates of k are in the reciprocal axes of the conventional cell."], "structure": {"cell": {"a": 5.76, "c": 10.725}, "sites": [["Mg", "2a", 0, 0, 0], ["Cd", "2c", 0, 0.5, 0.25], ["Ge", "2b", 0, 0, 0.5], ["Ge", "2d", 0, 0.5, 0.75], ["P", "8g", 0.218, 0.2529, 0.6233]], "relaxed_in": "r²SCAN", "starting_structure": "a calculated one from the Open Quantum Materials Database"}, "values": {"band_gap_eV": 2.25, "gap_type": "indirect, but nearly direct", "valence_top_at": "Γ", "conduction_bottom_at": "near k = (0, 0, 0.11)", "least_direct_gap_eV": 2.29, "least_direct_gap_at": "Γ", "numerical_error_eV": 0.1, "quasiparticle_weight_at_valence_top": 0.76, "quasiparticle_weight_at_conduction_bottom": 0.79, "gap_between_the_same_states_in_r²SCAN_eV": 1.76, "gap_between_the_same_states_with_bare_exchange_eV": 6.8, "band_gap_with_spin_orbit_eV": 2.24, "least_direct_gap_with_spin_orbit_eV": 2.28}, "ground_state": {"method": "r²SCAN", "program": "dft", "energy_above_hull_meV_per_atom": 0, "band_gap_eV": 1.76, "magnetic_order": "none"}, "notes_on_the_results": {"notes": ["At their nearest, the two edges' k-points lie 0.07 Å⁻¹ apart.", "In r²SCAN the conduction-band bottom lies elsewhere, at a point near k = (0.15, 0, 1). G₀W₀ puts the band there 0.09 eV above its own bottom.", "On 64 k-points, with the screening and the empty bands cut off at 100 eV, G₀W₀'s gap is an unconverged 2.11 eV. Extrapolating the mesh, from 32 and 64 points, changes that by +0.02 eV. Extrapolating the basis, by runs with harder PAW files and cutoffs of up to 260 eV on a coarser mesh, and by a remainder that is fitted to higher cutoffs in small cells, changes it by +0.13 eV. An edge lies between the mesh's points, where the correction is interpolated. The numerical error is about ±0.10 eV, mostly from interpolating between the mesh's k-points.", "Spin–orbit coupling changes r²SCAN's gap by under 0.02 eV."]}, "run_times": {"this_property": ["G₀W₀@r²SCAN quasiparticle energies with their ground state, 6 runs (8 atoms): from 8 s (4 k-points, 443 bands, 100 eV screening cutoff) to 80 s (4 k-points, 1,732 bands, 260 eV screening cutoff) on 4 vCPUs, summing to 2.9 min.", "G₀W₀@r²SCAN quasiparticle energies with their ground state (8 atoms, 4×4×4 k-mesh, 443 bands, 100 eV screening cutoff): 19 s on 16 vCPUs (AMD EPYC).", "r²SCAN single point with band energies, 2 runs (8 atoms, 4×4×4 k-mesh): 4 s (bands at 2 k-points) and 8 s (bands at 11 k-points) on 4 vCPUs (Intel Xeon 6975P-C).", "r²SCAN+SOC single point with band energies (8 atoms, 4×4×4 k-mesh, with a search for the band edges over many further k-points): 22 s on 4 vCPUs (Intel Xeon 6975P-C).", "Together these used 19 vCPU-minutes."]}}